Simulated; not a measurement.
{"capacitor": "A film of polar (Pca2₁) HfO₂ (001), 8 cation planes thick, at the polar bulk's lattice, between Si-ended MoSi₂(001) electrodes", "model": "It's a periodic stack at 0 K, which starts as one domain with abrupt, coherent interfaces, though the search may move their outermost anions. One slab of the electrode joins the film's top to the next image's bottom, which shorts the capacitor. The cell's area is 52.3 Å², each plane has 4 of the film's cations, and the electrodes are strained onto it. Unless a change is named, the film starts stoichiometric, with each face ending in half of a plane of O, one for each outermost cation. Polarisation is counted from the cubic fluorite's, with every O kept between its two planes of cations.", "method": "Plane-wave PAW DFT in VASP 6.6.1 at 520 eV, with 4 irreducible k-points, Gaussian smearing of 0.15 eV and no spin. For each face the learned potential PET-MAD proposed structures, from a basin-hopping search of the registry and the outermost atoms' places, at one orientation of the electrode. Where it found several low ones, they were ranked by three DFT steps each, in a film of 6 cation planes whose middle was held as in the bulk. The whole stack's atoms and its third cell vector were then relaxed in r²SCAN+rVV10, with PET-MAD proposing the steps. Every other method is a single point on that structure. A barrier is the distance from the Fermi level to the film's band edge, extrapolated to its outermost cations along the straight line of the electrostatic potential at its middle's atoms, whose slope is the field. In a polar (001) fluorite that line is fitted with a tail from each face, which falls to 31% a plane, so its field is the one that the middle would have without the faces' distortions. r²SCAN+rVV10's edges are those of a crystal that repeats the film's middle, on a Γ-centred mesh and without spin–orbit coupling. Each other method's edges are those, moved by its difference from r²SCAN+rVV10 in the bulk. r²SCAN+rVV10, PBEsol, LDA and RPBE, whose gaps are too small, are each self-consistent in the whole stack, as is TASK, whose gap is wider. The values with HSE06's edges keep r²SCAN+rVV10's potential and Fermi level in the stack. The polarisation is the Berry phase of the crystal that repeats the middle, and the displacement field adds the electrons' response to the film's field, by PBEsol's optical permittivity. A layer's offset is null where it lacks a fifth or more of the bulk's anions. A contact is a pair within 1.2 times the sum of its covalent radii, and isn't a bond where anions lie between two metals.", "known_errors": "These ideal interfaces miss our marks against measured ones, which are rough, oxidised and full of defects. Our 52 barriers with HSE06's edges are a mean of 0.6 eV (28%) off, counting three that we couldn't calculate as wholly wrong, and their changes between electrodes 0.47 eV (94%), with 71% of signs right. In GaN the Fermi level always came out too near the valence band, by up to 1.2 eV. In our own tests, HSE06 in the whole stack differed from its edges alone by a mean of 0.15 eV, and by up to 0.7 (25%). An electrode twice as thick moved two stacks' barriers by up to 0.07 eV (3%), and Quantum ESPRESSO matched VASP's PBEsol barriers to a mean of 0.01 eV (under 1%). The barriers' changes on switching also miss our mark. Eight are a mean of 0.7 eV (130%) from measured ones, which is worse than guessing no change. SrRuO₃'s screening length on BaTiO₃ is 2.1 and 3.4 times two measured ones. An electrode twice as thick moved two stacks' changes by 0.05 eV (14 and 10%). Faces of nearly the same energy can have very different barriers, and the search can miss a lower one. Between HfO₂, Hf₀.₅Zr₀.₅O₂ and ZrO₂ on one electrode, beyond the usual shift between those films, 30% of the barriers differed by over 0.25 eV (14% of their mean), and the worst by 2.5 eV, which can reverse the change on switching. So such a difference may come from the face that was found, and not from the film or electrode.", "numerical_checks": "The relaxation took 5 DFT points, and left a largest force of 0.024 eV/Å. With the faces' tails fitted, r²SCAN+rVV10's voltage across the film, as the top's barrier less the bottom's, is 0.95 V, where a plain line gives 0.68. A single point with spin, repeated with a tighter tolerance as it hadn't settled, ended with no moment over 0.05 µB. A finer k-mesh moves PBEsol's barriers by up to 0.002 eV (0.0% of its gap), and the voltage across the film from 0.908 to 0.910 V (by 0%).", "the_film's_bulk": {"lattice": "stress-free", "atoms_in_its_cell": 12, "that_cell's_r²SCAN+rVV10_edges_A": [5.221, 5.012, 5.035], "angles_deg": [90.0, 90.0, 90.0], "gaps_eV": {"r²SCAN+rVV10": 4.95, "PBEsol": 4.36, "LDA": 4.28, "RPBE": 4.54, "TASK": 5.82, "HSE06": 6.12}, "the_polar_phase's_r²SCAN+rVV10_polarisation_across_the_film_uC_per_cm2": 54.8, "its_PBEsol_optical_permittivity": 5.0}, "the_electrodes": {"crystal": "tetragonal MoSi₂", "face": "Si-ended MoSi₂(001)", "r²SCAN+rVV10_bulk_a_b_c_A": [3.198, 3.198, 7.811], "principal_strains_to_fit_the_film_percent": [3.3, -0.9], "atomic_planes": 9, "atoms_in_its_first_plane": {"Si": 5}}, "on_switching": {"about": "The downward state is the upward one inverted. Each polarity has its own lowest interfaces, so these include any change in their bonding or registry, which a real electrode may not follow. The effective screening length is ε₀ times the barrier's change over the displacement field's, and is negative where that bonding outweighs the imperfect screening.", "either_electrode": {"electron_barrier_with_the_polarisation_pointing_away_less_towards_it_eV": {"r²SCAN+rVV10": -0.95, "PBEsol": -0.91, "LDA": -0.89, "RPBE": -0.93, "TASK": -1.05, "the_methods_agree_in_sign": "yes", "PBEsol_on_a_finer_k-mesh": -0.91}, "r²SCAN+rVV10_effective_screening_length_A": -0.065}}, "polarised_upwards": {"outcome": "It stays polar, with 114% of the bulk's polarisation across its middle.", "between_the_outermost_cation_planes_A": 17.42, "barriers_at_the_bottom_and_top_eV": {"HSE06's edges on r²SCAN+rVV10's line-up": {"for_electrons": [2.24, 3.2], "for_holes": [3.96, 3.01]}, "r²SCAN+rVV10": {"for_electrons": [1.82, 2.77], "for_holes": [3.21, 2.26]}, "PBEsol": {"for_electrons": [1.55, 2.46], "for_holes": [2.9, 1.99]}, "LDA": {"for_electrons": [1.46, 2.35], "for_holes": [2.9, 2.01]}, "RPBE": {"for_electrons": [1.68, 2.61], "for_holes": [2.94, 2.02]}, "TASK": {"for_electrons": [2.29, 3.34], "for_holes": [3.62, 2.57]}, "PBEsol_on_a_finer_k-mesh": {"for_electrons": [1.55, 2.46], "for_holes": [2.9, 1.99]}}, "upward_field_in_the_film_MV_per_cm": {"r²SCAN+rVV10": 5.5, "PBEsol": 5.2, "LDA": 5.1, "RPBE": 5.3, "TASK": 6.0}, "r²SCAN+rVV10_in_the_middle": {"upward_polarisation_of_its_structure_at_no_field_uC_per_cm2": 62.7, "upward_displacement_field_uC_per_cm2": 65.2, "strain_across_the_film_percent": -0.4}, "r²SCAN+rVV10_cation_planes_from_the_bottom": {"height_A": [0.0, 2.5, 5.02, 7.53, 10.04, 12.54, 15.02, 17.42], "cations'_offset_above_their_layer's_anions_A": [null, 0.31, 0.32, 0.33, 0.33, 0.34, 0.35, null], "that_offset_in_the_bulk_A": [0.29, 0.29, 0.29, 0.29, 0.29, 0.29, 0.29, 0.29], "states_at_the_Fermi_level_per_eV_and_cation": [0.073, 0.0025, 0.00018, 1.6e-05, 3.3e-05, 0.00037, 0.008, 0.11], "cations'_mean_Bader_charge_e": [2.54, 2.66, 2.66, 2.66, 2.66, 2.66, 2.65, 2.4]}, "r²SCAN+rVV10_interfaces": {"bottom": {"outermost_cations_to_the_electrode's_first_plane_A": 2.71, "that_plane's_buckling_A": 0.32, "outermost_non-metals'_heights_beyond_those_cations_A": {"O": [1.18, 1.21, 1.21, 1.72]}, "contacts_from_the_film_to_the_electrode": [{"pair": "O–Si", "per_nm2": 7.6, "shortest_and_mean_A": [1.67, 1.69]}, {"pair": "O–Mo", "per_nm2": 1.9, "shortest_and_mean_A": [2.39, 2.39]}, {"pair": "Hf–Si", "per_nm2": 9.6, "shortest_and_mean_A": [2.75, 3.11]}], "Bader_charge_of_the_electrode's_nearer_half_e_per_nm2": 4.65, "outermost_non-metals'_mean_Bader_charges_e": {"O": -1.5}, "search": "PET-MAD relaxed 192 structures, and DFT tried 4. In J/m² over the chosen one they had 0.06, 0.00, 0.20, 0.21 in r²SCAN+rVV10, roughly, and -0.10, 0.00, 0.01, 0.08 on PET-MAD."}, "top": {"outermost_cations_to_the_electrode's_first_plane_A": 2.31, "that_plane's_buckling_A": 0.08, "outermost_non-metals'_heights_beyond_those_cations_A": {"O": [-0.15, 0.08, 0.59, 0.63]}, "contacts_from_the_film_to_the_electrode": [{"pair": "O–Si", "per_nm2": 3.8, "shortest_and_mean_A": [1.71, 1.72]}, {"pair": "Hf–Si", "per_nm2": 17.2, "shortest_and_mean_A": [2.64, 2.93]}, {"pair": "Hf–Mo", "per_nm2": 5.7, "shortest_and_mean_A": [3.44, 3.7]}], "the_film_is_reconstructed_here": "Its atoms under the outermost cations lie up to 0.6 Å from the bulk's sites.", "Bader_charge_of_the_electrode's_nearer_half_e_per_nm2": -0.34, "outermost_non-metals'_mean_Bader_charges_e": {"O": -1.41}, "search": "PET-MAD relaxed 192 structures, and DFT tried 4. In J/m² over the chosen one they had 0.00, 0.26, 0.24, 0.08 in r²SCAN+rVV10, roughly, and 0.00, 0.15, 0.20, 0.20 on PET-MAD."}}, "r²SCAN+rVV10_structure": {"formula": "O64Hf32Si30Mo15", "cell_A": [[5.221, 5.012, 0.0], [-5.221, 5.012, 0.0], [-1.055, 1.667, 32.791]], "only_these_atoms_are_printed": "those from 0.7 Å inside the outermost cations' planes to 3.7 Å outside", "atoms_x_y_z_A": "Si 1.00 4.12 -2.86; Si -0.98 8.12 -2.81; Si -0.19 0.96 -2.69; Si 1.85 7.04 -2.65; Si -2.28 5.05 -2.53; O -2.87 6.42 -1.72; O -1.71 4.12 -1.21; O 1.13 3.91 -1.21; O -1.17 8.43 -1.18; Hf 2.49 7.60 -0.04; Hf 2.47 2.60 -0.03; Hf 5.00 5.00 -0.01; Hf -0.16 4.90 0.08; O 0.75 6.64 0.58; O 3.34 5.93 0.64; O 0.74 1.62 0.70; Hf 2.72 5.14 17.21; O -0.54 0.61 17.28; Hf 0.20 2.40 17.42; Hf 0.15 7.59 17.44; O 2.10 6.99 17.50; Hf -2.40 4.61 17.61; O -0.47 5.63 18.02; O -3.18 6.55 18.06; Si -1.21 2.87 19.69; Si -0.25 5.59 19.72; Si 0.95 8.89 19.72; Si -3.13 6.76 19.75; Si 3.07 4.59 19.77; Mo 0.91 3.71 21.00; Mo -1.10 7.70 21.01; Mo 1.99 6.72 21.02; Mo -2.22 4.74 21.04; Mo -0.10 0.76 21.06"}}, "run_times": ["r²SCAN+rVV10 relaxation of the film's bulk crystal in VASP (12 atoms): 678 s on 32 vCPUs (AMD EPYC).", "r²SCAN+rVV10, PBEsol, LDA, RPBE, TASK band edges of the film's bulk crystal in VASP (12 atoms): 100 s on 32 vCPUs (AMD EPYC).", "HSE06 band edges of the film's bulk crystal in VASP (12 atoms): 1,671 s on 32 vCPUs (AMD EPYC).", "r²SCAN+rVV10 Berry phases and PBEsol optical permittivity of the film's bulk crystal in VASP (12 atoms): 1,045 s on 32 vCPUs (AMD EPYC).", "r²SCAN+rVV10 relaxation of an electrode's bulk crystal in VASP (6 atoms): 698 s on 16 vCPUs (AMD EPYC).", "search for an interface's structure with the learned potential PET-MAD, 2 runs (93 atoms): 543 to 687 s each on 32 vCPUs (AMD EPYC).", "first relaxation of a capacitor with the learned potential PET-MAD, 8 runs (117 to 141 atoms): 15 to 22 s each on 8 vCPUs (AMD EPYC).", "r²SCAN+rVV10 relaxation of a capacitor in VASP, with steps from PET-MAD, 8 runs (117 to 141 atoms): 1,128 to 4,427 s each on 32 vCPUs (AMD EPYC, Intel Xeon).", "r²SCAN+rVV10 single point of a capacitor in VASP, with Bader charges by critic2 (141 atoms): 1,295 s on 32 vCPUs (AMD EPYC).", "PBEsol, LDA, RPBE single points of a capacitor in VASP (141 atoms): 1,252 s on 32 vCPUs (AMD EPYC).", "PBEsol single point of a capacitor in VASP (141 atoms): 1,030 s on 32 vCPUs (AMD EPYC).", "r²SCAN+rVV10 single point of a capacitor with spin in VASP (141 atoms): 2,505 s on 32 vCPUs (AMD EPYC).", "tighter r²SCAN+rVV10 single point of a capacitor with spin in VASP (141 atoms): 4,379 s on 32 vCPUs (AMD EPYC).", "TASK single point of a capacitor in VASP (141 atoms): 1,029 s on 32 vCPUs (AMD EPYC).", "r²SCAN+rVV10 band edges and Berry phase of a crystal that repeats the film's middle in VASP (12 atoms): 141 s on 32 vCPUs (AMD EPYC)."]}